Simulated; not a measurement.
{"formula": "Sc2Nb3Ge4", "space_group": "P2_1/c", "property": "relaxed structure and formation energy", "method": {"name": "r²SCAN", "program": "dft", "known_error": "On alloys and other crystals with few anions or none in our tests, it missed measured formation enthalpies by 0.05 eV per atom and volumes by 1.5% on average. Its competing phases and elements may have used any of our builds. Put on one zero, their energies agreed within 0.13 meV per atom in nine of ten, but about one magnetic run in fifty ended in another state."}, "notes": ["A learned potential took the relaxation's first steps, and DFT finished it. No distortion of lower symmetry was looked for, except any that an order of spins or orbitals brings, so the crystal may be unstable against one.", "The hull is built from a list of measured and predicted phases of these elements, in the same method. Most of those were relaxed by a learned potential and then loosely by DFT, which in a few left the potential's cell as it was.", "In our tests the cohesive energies of 22 transition metals missed by 0.4 eV per atom on average, and a compound carries its elements' errors in proportion.", "The states at the Fermi level are averaged over about 0.1 eV.", "A label such as Nb1 counts that element's sites, in the structure's order.", "The formation energy is relative to hcp Sc (ferromagnetic in r²SCAN, unlike the real metal; the moments lower that metal by about 40 meV per Sc atom), bcc Nb and diamond Ge."], "structure": {"cell": {"a": 7.014, "b": 7.02, "c": 6.842, "beta": 109.53}, "sites": [["Sc", "4e", 0.3137, 0.1725, 0.4426], ["Nb", "2a", 0, 0, 0], ["Nb", "4e", 0.2464, 0.6792, 0.2553], ["Ge", "4e", 0.0179, 0.1317, 0.635], ["Ge", "4e", 0.4195, 0.5303, 0.6496]], "relaxed_in": "r²SCAN", "before_relaxation": {"source": "a calculated one from the Alexandria database", "space_group": "P2_1/c", "cell": {"a": 7.048, "b": 7.056, "c": 6.877, "beta": 109.62}, "sites": [["Sc", "4e", 0.3146, 0.1721, 0.4441], ["Nb", "2a", 0, 0, 0], ["Nb", "4e", 0.2467, 0.6788, 0.2553], ["Ge", "4e", 0.0189, 0.1327, 0.6359], ["Ge", "4e", 0.4192, 0.53, 0.6504]]}}, "values": {"formation_energy_eV_per_atom": -0.777, "energy_above_hull_meV_per_atom": 8, "cohesive_energy_eV_per_atom": 5.54, "band_gap_eV": 0.0, "states_at_fermi_level_per_eV_per_atom": 0.43, "unenhanced_sommerfeld_coefficient_mJ_per_K2_per_mol_of_atoms": 1.02, "density_g_per_cm3": 6.9, "volume_Å3_per_atom": 17.64, "magnetic_order": "none", "dimensions_of_bonding": 3, "is_polar": false, "nearest_neighbours_Å": {"Ge–Ge": 2.57, "Nb–Ge": 2.59, "Sc–Ge": 2.75}, "neighbours": {"Sc": "7 Ge at 2.75 to 3.07 Å, 4 Nb at 3.26 to 3.40 Å and 3 Sc (1 at 3.46 and 2 at 3.59 Å)", "Nb1": "6 Ge (2 at 2.70, 2 at 2.73 and 2 at 2.78 Å), 4 Nb (2 at 3.01 and 2 at 3.05 Å) and 4 Sc (2 at 3.30 and 2 at 3.32 Å)", "Nb2": "6 Ge at 2.59 to 2.77 Å, 4 Nb (1 at 3.01, 1 at 3.05 and 2 at 3.56 Å) and 2 Sc at 3.26 and 3.40 Å", "Ge1": "1 Ge at 2.57 Å, 5 Nb at 2.59 to 2.73 Å and 3 Sc (1 at 2.78, 1 at 2.82 and 1 at 3.07 Å)", "Ge2": "4 Nb at 2.60 to 2.78 Å, 1 Ge at 2.68 Å and 4 Sc at 2.75 to 3.01 Å"}, "lowest_mixture_of_other_formulas": [{"formula": "Nb5Ge3", "space_group": "I4/mcm", "share_of_atoms": 0.508, "formation_energy_eV_per_atom": -0.555, "structure_is_from": "Alexandria"}, {"formula": "ScGe", "space_group": "Cmcm", "share_of_atoms": 0.444, "formation_energy_eV_per_atom": -0.895, "structure_is_from": "the Materials Project"}, {"formula": "NbGe2", "space_group": "P6_222", "share_of_atoms": 0.048, "formation_energy_eV_per_atom": -0.329, "structure_is_from": "the Materials Project"}], "energy_above_that_mixture_meV_per_atom": -81}, "notes_on_the_results": {"notes": ["The crystal lies 8 meV per atom above another structure of this formula, one from the Materials Project in space group Pnma. That structure has a formation energy of −0.785 eV per atom and 17.6 Å³ per atom, and is listed with 36 atoms in its primitive cell. On its own mesh of k-points, that structure's gap is zero in r²SCAN.", "No lower state came from starting with parallel or opposed spins."]}, "run_times": {"relaxation_and_ground_state": ["The learned potential PET-MAD, first guess at the structure, which DFT may not use (18 atoms): 14 s on 4 vCPUs (AMD EPYC).", "r²SCAN single point (18 atoms, 36 k-points, spin-polarised): 36 s on 4 vCPUs (Intel Xeon).", "r²SCAN single point, 12 runs: from 7 s (18 atoms, 120 k-points, light settings) to 44 s (18 atoms, 5×5×5 k-mesh, spin-polarised, light settings) on 16 vCPUs (Intel Xeon), summing to 4.5 min.", "r²SCAN relaxation (18 atoms, 128 k-points, 5 steps): 37 s on 16 vCPUs (Intel Xeon).", "r²SCAN single point with band energies (18 atoms, 144 k-points, bands at 234 k-points): 33 s on 16 vCPUs (Intel Xeon).", "Together these used 94 vCPU-minutes."]}}